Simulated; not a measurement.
{"formula": "Cs3RbV2O7", "space_group": "C2/m", "property": "orbital make-up of the electronic states", "method": {"name": "r²SCAN, with Löwdin's projections of the states", "program": "our DFT code", "known_error": "In our tests on 61 crystals, our DFT code and VASP agreed within 0.05 eV on a centre and 1 point on a share nine times in ten, but another choice of orbitals often changes a share by 10 to 60% of itself, and typically moves a centre by 0.1 eV, or by 0.3 for an early metal's d and 0.7 for a metal's p."}, "notes": ["Our DFT code projects the states on free atoms' orbitals, made orthogonal by Löwdin's method, and our own script averages over energy, so counts and shares are approximate.", "A shell's centre is the mean energy of the middle 80% of its filled states, over all its element's atoms, and its marks are the means around their 10% and 90% points. Its count includes its share of the bonds, so a formally empty shell has one too.", "What a shell has below the lowest energy that is counted, as in the 2s bands of N, O and F, is left out, so its count can be short.", "Energies are from the valence-band top, and states are counted down to −12 eV, or −17 for Cs 5p and Rb 4p. A shell may have gaps between its marks, so its centre is a mean and needn't be a level. Weight in a distant band can pull a mark far out, and the centre too.", "The shares of the highest filled and the lowest empty state are means over any states that are degenerate with them. Those within 0.3 eV can differ, since a flatter band nearby can outweigh that state.", "The rest of the states lies in shells that aren't named, such as most elements' outer s, or in no orbital, as between the atoms. Most metals' empty p shells aren't projected on, so their neighbours' counts and shares take in part of that weight.", "The empty d shell of Cs isn't projected on, so the other atoms' shares take in part of that weight.", "These states are calculated without spin–orbit coupling, which would split Cs 5p and Rb 4p.", "The remaining notes are on the crystal's structure and ground state.", "In a chromate or an alkali metal's vanadate, the gap in r²SCAN can be too wide, as four were by 15 to 23% in our tests."], "values": {"filled_shells": {"Cs 5p": {"electrons_per_atom": 5.9, "centre_eV": -6.4, "lower_mark_eV": -6.9, "upper_mark_eV": -5.6}, "Rb 4p": {"electrons_per_atom": 6.0, "centre_eV": -8.96, "lower_mark_eV": -9.1, "upper_mark_eV": -8.8}, "V 3d": {"electrons_per_atom": 3.0, "centre_eV": -2.46, "lower_mark_eV": -3.5, "upper_mark_eV": -1.9}, "O 2p": {"electrons_per_atom": 4.9, "centre_eV": -1.46, "lower_mark_eV": -3.0, "upper_mark_eV": -0.2}}, "shares_within_0.3_eV_of_the_valence_band_top_percent": {"O 2p": 98, "the rest": 2}, "shares_within_0.3_eV_of_the_conduction_band_bottom_percent": {"V 3d": 68, "O 2p": 26, "the rest": 6}, "shares_of_the_highest_filled_state_percent": {"O 2p": 98, "the rest": 2}, "shares_of_the_lowest_empty_state_percent": {"V 3d": 67, "O 2p": 23, "the rest": 11}}, "structure": {"cell": {"a": 11.026, "b": 6.6, "c": 7.742, "beta": 103.63}, "sites": [["Cs", "2a", 0, 0, 0], ["Cs", "4i", 0.3249, 0, 0.2979], ["Rb", "2c", 0, 0, 0.5], ["V", "4i", 0.3734, 0, 0.7993], ["O", "2b", 0, 0.5, 0], ["O", "4i", 0.2319, 0, 0.8456], ["O", "8j", 0.1091, 0.2916, 0.3185]], "relaxed_in": "r²SCAN", "starting_structure": "a calculated one from the Open Quantum Materials Database"}, "ground_state": {"method": "r²SCAN", "program": "our DFT code", "energy_above_hull_meV_per_atom": 0, "magnetic_order": "none"}, "notes_on_the_results": {"notes": ["The highest energy at which Cs 5p holds most of the states is −5.83 eV, and the next band begins 1.95 eV above that. The highest energy at which Rb 4p holds most of the states is −8.88 eV, and the next band begins 1.70 eV above that."]}, "run_times": {"this_property": ["Our DFT code, r²SCAN single point with density of states (13 atoms, 100 k-points, 800-point k-mesh for the density of states): 57 s on 16 vCPUs (Intel Xeon)."]}}